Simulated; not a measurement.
{"formula": "Ag2RuF6", "space_group": "P4_2/mnm", "property": "lattice thermal conductivity", "of": {"temperature_K": 300}, "method": {"name": "harmonic phonons by finite displacements in r²SCAN", "program": "Our DFT code for the forces and phonopy 4.13 for the interpolation, with our own scripts for the force constants and sums", "known_error": "In our tests of r²SCAN, 11 of 136 crystals with a measured structure had an imaginary mode, and in 7 crystals whose lowest mode was at 20i to 73i cm⁻¹, VASP's lay within 9 cm⁻¹ of it."}, "notes": ["The remaining notes are on the crystal's structure and ground state.", "r²SCAN can choose the wrong magnetic order, or give one to a crystal that really has none."], "caution": "Some of these results are doubtful; see the notes after them.", "values": {"conductivity_W_per_m_K": null}, "structure": {"cell": {"a": 5.153, "c": 10.57}, "sites": [["Ag", "4e", 0, 0, 0.3356], ["Ru", "2a", 0, 0, 0], ["F", "4f", 0.2596, 0.2596, 0], ["F", "8j", 0.3202, 0.3202, 0.3627]], "relaxed_in": "r²SCAN", "starting_structure": "a calculated one from the Open Quantum Materials Database"}, "ground_state": {"method": "r²SCAN", "program": "our DFT code", "energy_above_hull_meV_per_atom": 0, "magnetic_order": "ferromagnetic", "kind_of_order_is_decided_in_this_method": false}, "notes_on_the_results": {"notes": ["No conductivity was calculated, since the Boltzmann equation needs every phonon to be real.", "There are imaginary modes at 4 of the 6 wavevectors that were calculated. The lowest calculated mode is 40i cm⁻¹ at Γ. It has 100% of its kinetic energy on F, and moves the atoms mostly perpendicular to c. F moves furthest. So the crystal would distort at 0 K, unless zero-point motion prevents it. Heat can make such a structure stable, which harmonic phonons can't show.", "The remaining notes are on the crystal's structure and ground state.", "The magnetic order is undecided, since the lowest states are too close to rank with confidence.", "The gap depends on the order: in r²SCAN and on the same k-points, another state, with opposed spins and no net moment, has a gap that is 0.09 eV wider.", "Without a U, the gap in r²SCAN of a compound with moments on an open d shell can be several times too narrow.", "The ground state leaves out spin–orbit coupling, which is strong on Ru, and can change or remove the moments, and with them the order and any gap."]}, "run_times": {"this_property": ["Our DFT code, r²SCAN single point, 42 runs (spin-polarised): from 20 s (18 atoms, 256 k-points) to 4.7 min (36 atoms, 128 k-points) on 16 vCPUs (AMD EPYC), summing to 2.2 h.", "Our DFT code, PBEsol+U single point, 5 runs (18 atoms, spin-polarised): from 9 s (18 k-points, light settings) to 33 s (150 k-points) on 4 vCPUs (AMD EPYC), summing to 79 s.", "Our DFT code, PBEsol+U search for the lowest filling of the orbitals, 2 runs (18 atoms, 8 k-points, spin-polarised, light settings): 8 to 35 s each on 4 vCPUs (AMD EPYC).", "Our DFT code, PBEsol+U relaxation (18 atoms, 75 k-points, spin-polarised, 7 steps): 13 s on 16 vCPUs (AMD EPYC).", "Our DFT code, PBEsol+U single point with band energies, 2 runs (18 atoms, 150 k-points, spin-polarised): 11 s (bands at 21 k-points) and 17 s (bands at 46 k-points) on 16 vCPUs (AMD EPYC).", "Our DFT code, PBEsol+U DFPT permittivity and Born charges with their ground state (18 atoms, 72 k-points, further k-points of its own for the field's response, spin-polarised): 42 s on 16 vCPUs (AMD EPYC).", "phonopy, phonon spectrum and thermal properties from given force constants (18 atoms): 4 s on 4 vCPUs (AMD EPYC).", "phonopy, phonon density of states from given force constants (18 atoms): 2 s on 4 vCPUs (AMD EPYC).", "Together these used 36 vCPU-hours."]}}